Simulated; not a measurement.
{"formula": "CsTl2CaCl5", "space_group": "Immm", "property": "spin–orbit splittings at the band edges", "method": {"name": "r²SCAN with spin–orbit coupling", "program": "dft", "known_error": "In our tests on 11 semiconductors with no atom heavier than tellurium, r²SCAN's split-off energies were typically 5% under the measured ones (in Carrier and Wei, arXiv:cond-mat/0403409), while its gaps are usually too narrow, and its spin splittings have had only one test against measurement (Sakano et al., arXiv:1205.3005)."}, "notes": ["The bands, and so the gap, were made self-consistent with spin–orbit coupling, with no atom moved.", "The crystal has an inversion, which with time reversal keeps every level twofold, so no band's spins are split.", "The ground state's gap with the coupling is from another run, whose band edges were sought in another way.", "Coordinates of k are in the reciprocal axes of the conventional cell.", "The remaining notes are on the crystal's structure and ground state.", "Without spin–orbit coupling, the gap in r²SCAN+rVV10 of a halide of Tl or Pb is typically about 10% too narrow.", "With spin–orbit coupling a gap in r²SCAN+rVV10 is usually too narrow, so it needn't be nearer the real one than the gap without."], "values": {"r²SCAN_gap_without_the_coupling_eV": 4.46, "r²SCAN_gap_with_the_coupling_eV": 4.07, "valence_top_at": "zone-boundary point k = (0, 0, 1)", "conduction_bottom_at": "zone-boundary point k = (0, 0, 1)", "valence_spin_splitting_meV": 0, "valence_spin_splitting_coefficient_α_eV_Å": 0, "conduction_spin_splitting_meV": 0, "conduction_spin_splitting_coefficient_α_eV_Å": 0}, "structure": {"cell": {"a": 5.203, "b": 7.499, "c": 15.221}, "sites": [["Cs", "2a", 0, 0, 0], ["Tl", "4j", 0.5, 0, 0.2901], ["Ca", "2c", 0.5, 0.5, 0], ["Cl", "2d", 0.5, 0, 0.5], ["Cl", "8l", 0, 0.2482, 0.3704]], "relaxed_in": "r²SCAN+rVV10", "starting_structure": "a calculated one from the Alexandria database"}, "ground_state": {"method": "r²SCAN+rVV10", "program": "dft", "energy_above_hull_meV_per_atom": 55, "magnetic_order": "none"}, "notes_on_the_results": {"notes": ["Without the coupling, the conduction edge at the zone-boundary point k = (0, 0, 1) has three levels within 603 meV. With it, the second pair of levels there lies 383 meV higher than the first, and the third 924 meV higher. The closest fit to one threefold level has a split-off energy of 601 meV, with the reverse of the coupling's sign in p orbitals. That doesn't count as a value, since levels so far apart may be unrelated, and fit by chance.", "Without the coupling, the valence edge isn't a threefold level that lies clear of the other bands, so it gets no split-off energy."]}, "run_times": {"this_property": ["r²SCAN single point, 2 runs (9 atoms): 12 s (45 k-points) and 16 s (135 k-points) on 4 vCPUs (Intel Xeon).", "r²SCAN single point with band energies, 2 runs (9 atoms, 45 k-points): 9 s (bands at 4 k-points) and 24 s (bands at 61 k-points) on 4 vCPUs (Intel Xeon).", "r²SCAN+SOC single point with band energies (9 atoms, 45 k-points, with a search for the band edges over many further k-points): 5 s on 16 vCPUs (AMD EPYC).", "Together these used 5.4 vCPU-minutes."]}}